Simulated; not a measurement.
{"formula": "Zr2SnN", "space_group": "R-3m", "property": "Mössbauer parameters", "of": {"nucleus": "119Sn"}, "method": {"name": "r²SCAN", "program": "dft", "known_error": "In our tests its isomer shifts missed 27 measured ones by 0.12 mm/s on average, and its splittings were typically a quarter off, and too large for tin(II)."}, "notes": ["The parameters are for atoms at rest. Velocities are for the γ ray of 23.87 keV. The splitting has the sign of eQVzz, for the excited level's tabulated quadrupole moment Q of −132 mb (Stone, IAEA, INDC(NDS)-0833, 2021).", "The isomer shift is against CaSnO₃ or SnO₂, from the density at the nucleus by a straight line that is fitted to the measured shifts of 27 sites. How well it ranks similar crystals hasn't been tested.", "Spin–orbit coupling is left out, which can move the gradients at and beside Sn. In our tests it moved some heavy elements' by next to nothing, and Bi's in Bi₂Se₃ by over half."], "structure": {"cell": {"a": 3.31, "c": 22.085}, "sites": [["Zr", "6c", 0, 0, 0.2226], ["Sn", "3a", 0, 0, 0], ["N", "3b", 0, 0, 0.5]], "relaxed_in": "r²SCAN", "starting_structure": "a calculated one from the Alexandria database"}, "values": {"sites": {"Sn": {"isomer_shift_mm_per_s": 2.05, "quadrupole_splitting_mm_per_s": 2.45, "Vzz_1e21_V_per_m2": -29.6, "asymmetry": 0, "Vzz_axis": "along c"}}}, "ground_state": {"method": "r²SCAN", "program": "dft", "energy_above_hull_meV_per_atom": 116, "magnetic_order": "none"}, "notes_on_the_results": {"notes": ["By Löwdin's projections, Sn's valence shell holds 1.43 s and 2.88 p electrons, of which the p orbital along the axis of Vzz holds 1.22 electrons, and the two across it 0.83 each on average. These counts move charge from anions to cations, so they compare only between sites with like neighbours, and to about 0.03 electron. In our tests such counts followed large changes of a gradient, but not always those of about 10%. In a few test crystals an s electron was worth about +3.6 mm/s of shift, and a p electron −0.4."]}, "run_times": {"this_property": ["r²SCAN single point with electric field gradients (4 atoms, 15,125 k-points): 33 s on 16 vCPUs (Intel Xeon).", "r²SCAN single point with electric field gradients (4 atoms, 6,250 k-points): 42 s on 4 vCPUs (Intel Xeon).", "r²SCAN single point (4 atoms, 3,200 k-points): 32 s on 4 vCPUs (Intel Xeon).", "Together these used 14 vCPU-minutes."]}}